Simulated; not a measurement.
{"property": "capture of carriers at a defect's level", "host": "β-Ga₂O₃", "formula": "Ga2O3", "space_group": "C2/m", "defect": "N on a site of O next to a vacancy of O", "symbol": "N_O–v_O", "level": "(+2/+1)", "lies_on": "site 2 of O's 3 kinds (4 Ga at a mean 2.01 Å in the crystal) and site 2 of O's 3 kinds (4 Ga at a mean 2.01 Å in the crystal)", "method": "Every value is calculated by DFT, and not measured, in our plane-wave PAW DFT code. Each is under its method's name: the screened hybrid HSE06; DD-r²SCAN, which is r²SCAN with a share of 1/ε∞ = 0.265 of unscreened exact exchange; the middle-range hybrid HISS; or plain r²SCAN, whose gap is too narrow. The cell has 170 sites, on r²SCAN's lattice, with one mean-value k-point and smooth cutoffs centred on 510 eV (HSE06 and HISS) and 540 eV (DD-r²SCAN and r²SCAN). Each charge's start came from a search of many sites, shapes and spins in r²SCAN and HSE06, on an earlier build. HSE06 relaxed those starts. To find two states that a downhill path joins, one charge's structure is then given the other charge and relaxed. Each method relaxed both states at those spins, and followed each along the line through the minima, with closed shells kept unpolarised. Lower electronic states were searched for at both minima's structures, and not at the other points. The points take a looser SCF tolerance than the default, which moved a test's energy by under 0.2 meV. Where the carrier leaves its orbital on the defect, the difference of the two curves is extended as a straight line. Levels have Kumagai and Oba's correction (Phys. Rev. B 89, 195205), and count from that method's own band edges. The ions beyond the cell are added, as a second vibration that a point charge displaces, to the relaxation energies, Huang–Rhys factors, light, barriers and cross-sections. Cross-sections follow Alkauskas, Yan and Van de Walle (Phys. Rev. B 90, 075202), on each method's anharmonic curves. All take HSE06's electron–phonon coupling with the bands within 26 meV of the edge, uncorrected for the cell's charge, and a point charge's Sommerfeld factor at HSE06's harmonic mean mass. That analysis is by our own code. There is no spin–orbit coupling, dispersion term, vibrational entropy or narrowing of the gap by vibrations.", "lab_check": {"result": "This kind missed most of the marks that were set before it was compared with measurements. Only its levels passed. The figures are HSE06's, mostly for Si, Ge and GaN, and no gate oxide or silicon nitride was checked.", "levels": "Passed in HSE06 and DD-r²SCAN, and missed in the other two. 55 of 57 were found, and missed by 0.13 eV on average (10% of the gap), and by up to 0.67. DD-r²SCAN's missed by 0.13, HISS's by 0.18 and r²SCAN's by 0.28. Differences within a host missed by 0.14 eV, which is 90% of their mean size, though those over 0.2 eV had the right sign in 93% of pairs. The only three in oxides (Ga₂O₃ and ZnO) were all about 0.4 eV too shallow (34 to 71% of their depth). HSE06's gaps of GaN and AlN are 8% too narrow, and the other hybrids' 5 to 16% too wide. Oxides' gaps may be further off.", "relaxation_energies": "Missed. 20 were too large by 0.17 eV on average (53% of the measured mean), as an offset and not a factor, and the other hybrids' were larger still. In GaN about 0.07 eV of that comes from how the measured ones are defined. Changes within a host were good to 28%, and those over 0.1 eV had the right sign in 96% of pairs. Ten phonon energies were 37% too low, largely as they leave out the ions beyond the cell.", "light": "Missed. All 16 energies were too low, by 0.45 eV on average (17%; DD-r²SCAN's missed by 12% and HISS's by 11%) and by up to 1.3 in ZnO, though changes over 0.2 eV within a host all had the right sign. Ten widths in GaN were within 11% on average, but their order was unreliable.", "cross_sections": "Missed badly. 30 of 44 got a value. The 16 that release under three times their relaxation energy were off by a median factor of 10, and by up to 10⁵. The other 14 were off by a median factor of about 6,000, and by up to 10¹⁰ or more, nearly all too low, as were all 7 at attractive centres.", "barriers": "Missed. The cross-sections' own had a value for only 11, which missed by 0.02 eV on average, or as much as their size. Of the 16 classical barriers on the curves, 8 were under 0.1 eV, and the rest were 0.12 to 2.3 eV. So a high barrier or a small cross-section here doesn't show that the real capture is slow."}, "known_error": "A random sample, of 69 levels of 25 defects, was repeated in HSE06 in a cell about twice as large, at one k-point. In gaps over 2 eV the levels moved by 0.3% of the gap on average, the relaxation energies by 1.5% of their mean and the barriers by 5% of theirs. In narrower gaps those were 1.3%, 7% and 27%, the last mostly in a few cases. Cross-sections typically moved under twofold, but at worst by over 10⁵ (in Ge). By the later, fuller set of those repeats, about one in nine distances between the minima, and one in seven Huang–Rhys factors, moved by 10% or more. Searching 26 crossings in all coordinates changed their barriers by about 20% of their mean, and lowered 5 by over 0.1 eV. In a small cell, VASP's HSE06 repeated 172 sums of the two relaxation energies to 0.3% of their mean in the wider gaps, and to 0.5% in the narrower. In one more it ended in another electronic state, and was 55% higher. A barrier that rests on an extended curve is rough. Searching 61 defects again, with three times the random moves, found a lower state at 7 of their 183 stable charges (4%).", "definitions": "Q is the mass-weighted distance along the straight line from the higher charge's minimum (x = 0) to the lower's (x = 1). A charge's relaxation energy is its energy at the other's structure above its own minimum. Its phonon energy is from the cell's curvature along Q about that minimum, and its Huang–Rhys factor counts the phonons in its relaxation. A barrier on the curves is the least classical energy at which the two states meet, with the carrier at its band's edge. Tunnelling or a crossing off the line can make a real activation energy far lower, and a repulsive centre's field adds to it. Marcus's is (released − λ)²/4λ, for the mean relaxation energy λ, where the two are within twofold. A capture is inverted if it releases more than the final charge's relaxation energy. Light's energies are vertical ones, between the level and that band's edge. They're given where they lie in the gap and both charges keep the carrier on the defect, and don't show that it glows. A width is at half height, for a Gaussian. It takes one vibration along the line for all those in the cell, and so is narrower than they would give wherever soft and stiff ones both take part. A cross-section is for direct capture by many phonons alone, into one final structure, and is the coefficient over √(3kT/m), with the density-of-states mass. It leaves out capture through excited or hydrogen-like states, other vibrations, Auger capture and light, so a real one can be far larger. The carrier is taken to be in its band, though many oxides trap holes by themselves. A host's atom between the sites, with an empty site beside it, has sometimes just swung aside by about 1 Å, with its bonds whole. A small v is a vacancy.", "notes_with_values_in_HSE06_unless_they_name_another_method": ["In this host HSE06 traps a hole with no defect, about 0.24 eV from its band's edge. So a defect binds one only by as much as its level is deeper than that.", "Some of these results are doubtful; see the notes after them."], "band_gap_eV": {"HSE06": 4.21, "DD-r²SCAN": 5.54, "HISS": 5.39, "r²SCAN": 3.02}, "level_above_valence_band_eV": {"HSE06": 1.03, "DD-r²SCAN": 1.87, "HISS": 1.75, "r²SCAN": 0.25}, "distance_between_the_minima_u½Å": {"HSE06": 3.16, "DD-r²SCAN": 3.31, "HISS": 3.4, "r²SCAN": 2.95}, "longest_move_of_an_atom_Å": {"HSE06": 0.29, "DD-r²SCAN": 0.31, "HISS": 0.31, "r²SCAN": 0.28}, "part_of_each_relaxation_energy_from_ions_beyond_the_cell_eV": 0.3, "states": [{"charge": 2, "net_spin_μB": 1, "structure_in_HSE06": "One Ga lies between the sites, with 4 O at 1.79 to 2.04 Å. One N lies 0.39 Å from a 4-fold site of O, with 3 Ga at 1.94 to 1.96 Å. A 4-fold site of Ga is empty, 1.01 Å from the Ga and 4.01 Å from the N. A 4-fold site of O is empty, 2.86 Å from the Ga and 2.36 Å from the N. The two empty sites are 1.87 Å apart. Those two atoms are 4.99 Å apart.", "relaxation_is_a_rough_one_from_an_extended_curve_in": "r²SCAN", "relaxation_energy_eV": {"HSE06": 1.29, "DD-r²SCAN": 1.51, "HISS": 1.61, "r²SCAN": 0.99}, "phonon_energy_meV": {"HSE06": 30, "DD-r²SCAN": 31, "HISS": 31, "r²SCAN": 29}, "Huang_Rhys_factor": {"HSE06": 37.0, "DD-r²SCAN": 43.0, "HISS": 46.0, "r²SCAN": 28.0}}, {"charge": 1, "net_spin_μB": 0, "structure_in_HSE06": "One Ga lies between the sites, with 4 O at 1.79 to 2.04 Å. One N lies on a 4-fold site of O, with 4 Ga at 1.90 to 2.02 Å. A 4-fold site of Ga is empty, 1.01 Å from the Ga and 4.06 Å from the N. A 4-fold site of O is empty, 2.86 Å from the Ga and 2.49 Å from the N. The two empty sites are 1.87 Å apart. Those two atoms are 5.01 Å apart.", "relaxation_energy_eV": {"HSE06": 1.6, "DD-r²SCAN": 1.69, "HISS": 1.74, "r²SCAN": 1.46}, "phonon_energy_meV": {"HSE06": 41, "DD-r²SCAN": 41, "HISS": 40, "r²SCAN": 41}, "Huang_Rhys_factor": {"HSE06": 36.0, "DD-r²SCAN": 38.0, "HISS": 39.0, "r²SCAN": 32.0}}], "electron_capture": {"reaction": "N_O–v_O(+2) + e⁻ → N_O–v_O(+1)", "centre": "attractive", "energy_released_eV": {"HSE06": 3.18, "DD-r²SCAN": 3.67, "HISS": 3.65, "r²SCAN": 2.77}, "Marcus's_barrier_eV": {"HSE06": 0.52, "DD-r²SCAN": 0.67, "HISS": 0.58, "r²SCAN": 0.49}, "emitted_light_eV": {"HSE06": 1.58, "DD-r²SCAN": 1.98, "HISS": 1.91, "r²SCAN": 1.31}, "its_width_at_0_K_eV": {"HSE06": 0.57, "DD-r²SCAN": 0.57, "HISS": 0.57, "r²SCAN": 0.56}, "absorbed_light_that_frees_the_carrier_eV": {"DD-r²SCAN": 5.19, "HISS": 5.25}, "doubts_on_the_cross_section": "With the coupling at N_O–v_O(+2) instead, HSE06 gives 3.8e-21 cm². An attractive centre often captures much faster through its hydrogen-like states.", "direct_multiphonon_cross_section_at_300_K_cm²": {"HSE06": 4.3e-19, "DD-r²SCAN": 6.5e-22, "HISS": 2.4e-21, "r²SCAN": 1.4e-17}, "its_range_among_the_hybrids_in_decades": 2.8, "in_HSE06": {"coupling_eV_per_u½Å": 0.021, "coupling_taken_at": "N_O–v_O(+1)", "Sommerfeld_factor_at_300_K": 15.0, "coefficient_at_300_K_cm³_per_s": 9.7e-12, "cross_section_cm²": {"150 K": 6.4e-20, "450 K": 2.8e-18}, "its_activation_energy_near_300_K_eV": 0.11}}, "hole_capture": {"reaction": "N_O–v_O(+1) + h⁺ → N_O–v_O(+2)", "centre": "repulsive", "energy_released_eV": {"HSE06": 1.03, "DD-r²SCAN": 1.87, "HISS": 1.75, "r²SCAN": 0.25}, "barrier_rests_on_an_extended_curve_in": "DD-r²SCAN and HISS", "barrier_on_the_curves_eV": {"HSE06": 0.02, "DD-r²SCAN": 0.03, "HISS": 0.0}, "Marcus's_barrier_eV": {"HSE06": 0.03, "DD-r²SCAN": 0.01, "HISS": 0.0, "r²SCAN": 0.19}, "emitted_light_eV": {"DD-r²SCAN": 0.35, "HISS": 0.14}, "absorbed_light_that_frees_the_carrier_eV": {"HSE06": 2.63, "DD-r²SCAN": 3.56, "HISS": 3.48, "r²SCAN": 1.71}, "doubts_on_the_cross_section": "A point charge overstates the repulsion of so heavy or weakly screened a carrier.", "direct_multiphonon_cross_section_at_300_K_cm²": {"HSE06": 6.6e-20, "DD-r²SCAN": 5.7e-20, "HISS": 1.2e-19, "r²SCAN": 9.3e-23}, "its_range_among_the_hybrids_in_decades": 0.3, "in_HSE06": {"coupling_eV_per_u½Å": 0.014, "coupling_taken_at": "N_O–v_O(+2)", "Sommerfeld_factor_at_300_K": 1.4e-05, "coefficient_at_300_K_cm³_per_s": 4e-13, "cross_section_cm²": {"150 K": 2.3e-21, "450 K": 3.1e-19}, "its_activation_energy_near_300_K_eV": 0.11}}, "agreement_between_methods": {"the_level_lies": {"in the gap's lower half": "HSE06, DD-r²SCAN, HISS and r²SCAN"}, "the_lower_barrier_on_the_curves_is": {"the hole's": "HSE06, DD-r²SCAN, HISS and r²SCAN"}, "the_electron's_capture_is": {"inverted": "HSE06, DD-r²SCAN, HISS and r²SCAN"}, "the_hole's_capture_is": {"not inverted": "HSE06 and r²SCAN", "inverted": "DD-r²SCAN and HISS"}, "range_of_λ_among_the_hybrids_as_percent_of_its_mean": 14}, "atoms_in_HSE06": {"orbital_that_takes_the_carrier": "By Löwdin's projections at x = 0.5 and one k-point, which can make like atoms differ, it has 63% on N1 (mostly p), and 2% on the half of the atoms that is furthest from the defect.", "bonds_and_near_distances_that_change_most_Å_from_+2_to_+1": ["Ga6–N1 2.550 → 2.022", "Ga2–Ga4 3.442 → 3.314", "Ga6–O8 1.862 → 1.969", "Ga7–O6 2.118 → 2.034", "O7–Ga6 2.068 → 2.133", "O7–Ga8 2.104 → 2.042", "N1–Ga3 1.956 → 1.898"], "shortest_distances_between_a_vacancy's_neighbours_Å": ["Ga–Ga 3.35 → 3.33 (3.04 in the perfect crystal)", "Ga–Ga 3.44 → 3.31 (3.11 in the perfect crystal)", "Ga–Ga 3.45 → 3.45 (3.11 in the perfect crystal)", "Ga–Ga 4.41 → 4.41 (3.28 in the perfect crystal)", "Ga–Ga 4.47 → 4.48 (3.45 in the perfect crystal)", "Ga–Ga 4.52 → 4.53 (3.45 in the perfect crystal)"], "columns": "atom | place at x = 0, in Å from the defect's middle | move to x = 1, in Å | moments at x = 0 and 1, in μB | Bader charges likewise", "nearest_atoms": ["N1 | 2.29 0.89 -1.38 | 0.05 0.25 0.15 | 0.73 0.00 | -1.19 -1.63", "Ga1 | -1.78 -0.29 1.25 | 0.00 0.01 0.00 | 0.00 0.00 | 1.95 1.95", "O1 | -0.55 -0.29 2.55 | -0.01 0.00 0.01 | 0.00 0.00 | -1.31 -1.31", "O2 | -1.91 -1.84 0.33 | 0.00 0.01 0.01 | 0.00 0.00 | -1.33 -1.33", "O3 | -1.91 1.25 0.33 | 0.00 0.01 0.01 | 0.00 0.00 | -1.33 -1.33", "Ga2 | 0.58 1.35 -2.17 | 0.08 0.00 0.03 | 0.02 0.00 | 1.97 1.94", "Ga3 | 3.80 1.19 -2.59 | -0.06 0.02 0.07 | 0.03 0.00 | 1.92 1.90", "Ga4 | 2.50 -0.29 0.18 | -0.01 0.07 -0.03 | 0.02 0.00 | 1.97 1.94", "O4 | -3.82 -0.29 1.29 | 0.00 0.00 0.00 | 0.00 0.00 | -1.34 -1.35", "Ga5 | 0.63 -1.99 -2.17 | 0.01 0.01 -0.01 | 0.00 0.00 | 2.01 2.01", "Ga6 | 2.25 2.86 0.24 | 0.03 -0.17 -0.17 | 0.03 0.00 | 2.01 2.00", "O5 | 1.97 1.24 1.25 | -0.06 -0.03 0.08 | 0.02 0.00 | -1.32 -1.34", "O6 | 0.46 2.75 -0.58 | -0.09 0.08 -0.03 | 0.03 0.00 | -1.33 -1.35", "O7 | 2.46 4.25 -1.27 | 0.00 0.04 -0.04 | 0.01 0.00 | -1.34 -1.35", "Ga7 | 0.59 4.32 -1.99 | -0.01 -0.01 0.01 | 0.00 0.00 | 2.05 2.06", "O8 | 1.92 4.34 1.33 | 0.04 -0.10 -0.08 | 0.00 0.00 | -1.34 -1.34", "Ga8 | 2.29 5.83 0.11 | 0.01 -0.07 -0.01 | 0.00 0.00 | 2.05 2.05"]}, "curves_in_HSE06": {"columns": "x | Q in u½Å | the cell's energy in eV above its own minimum, of N_O–v_O(+2) | of N_O–v_O(+1). Brackets mark a point that the curve leaves out, as one charge's electrons are changing their state there or before it, and a dash one that wasn't obtained.", "points": ["-1.49 | -4.69 | 2.607 | 6.246", "-1.10 | -3.48 | 1.408 | 4.655", "-0.73 | -2.31 | 0.608 | 3.331", "-0.36 | -1.15 | 0.147 | 2.216", "0.00 | 0.00 | 0.000 | 1.303", "0.25 | 0.79 | 0.067 | 0.792", "0.50 | 1.58 | 0.262 | 0.386", "0.75 | 2.37 | 0.576 | 0.108", "1.00 | 3.16 | 0.995 | 0.000", "1.29 | 4.09 | (1.553) | 0.201", "1.49 | 4.71 | – | 0.648", "1.69 | 5.33 | – | 1.459", "1.86 | 5.88 | – | 2.671"]}, "host_crystal": {"primitive_cell_Å": ["0.0000 3.0398 0.0000", "-1.3888 0.0000 5.6410", "6.1283 -1.5199 0.0022"], "supercell_matrix": [[-2, -2, -1], [-4, 1, 0], [1, -1, -2]], "nearest_image_Å": 12.6, "means_over_directions_in_r²SCAN": {"optical_permittivity": 3.78, "static_permittivity": 11.0, "mean_longitudinal_optical_phonon_meV": 80}, "masses_of_one_band_and_valley_in_HSE06": {"electron": {"density_of_states": 0.27, "harmonic_mean": 0.27}, "hole": {"density_of_states": 3.7, "harmonic_mean": 3.6}}}, "notes_on_the_results": {"notes_with_values_in_HSE06_unless_they_name_another_method": ["This N_O–v_O(+2) lies 0.40 eV above the lowest that was found at that charge, which lies on site 2 of O's 3 kinds (4 Ga at a mean 2.01 Å in the crystal) and site 3 of O's 3 kinds (3 Ga at a mean 1.87 Å in the crystal). The level between the two charges' lowest states, which needs a change of site, is at 1.43 eV from the valence band's edge."]}, "run_times": ["HSE06 relaxation and search for lower electronic states in our DFT code, 4 runs (169 atoms): 23 to 33 s each on one H100.", "HSE06 in our DFT code: both charges' relaxations, the points of both curves, and the searches for lower electronic states (169 atoms): 180 s on one H100.", "HSE06 relaxation of the perfect supercell, and band edges in the primitive cell, in our DFT code (170 atoms): 19 s on one H200.", "HSE06 electron–phonon couplings with the band edges in our DFT code (169 atoms): 255 s on one H100.", "DD-r²SCAN in our DFT code: both charges' relaxations, the points of both curves, and the searches for lower electronic states (169 atoms): 268 s on one H100.", "DD-r²SCAN relaxation of the perfect supercell, and band edges in the primitive cell, in our DFT code (170 atoms): 17 s on one H200.", "HISS in our DFT code: both charges' relaxations, the points of both curves, and the searches for lower electronic states (169 atoms): 349 s on one H100.", "HISS relaxation of the perfect supercell, and band edges in the primitive cell, in our DFT code (170 atoms): 51 s on one H200.", "r²SCAN in our DFT code: both charges' relaxations, the points of both curves, and the searches for lower electronic states (169 atoms): 834 s on 32 vCPUs (Intel Xeon 6975P-C).", "r²SCAN relaxation of the perfect supercell, and band edges in the primitive cell, in our DFT code (170 atoms): 20 s on 32 vCPUs (AMD EPYC)."]}